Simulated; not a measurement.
{"formula": "Hf2NbSn", "space_group": "P4/mmm", "property": "plasma frequency and Fermi velocity", "method": {"name": "r²SCAN", "program": "The DFT code and BoltzTraP2 26.3.1", "known_error": "In our tests on 28 metals, its plasma frequencies missed the measured ones by 13% in the median and were mostly too high, most of all in the magnets Fe and FeSn, at 1.7 and 2.6 times the measured."}, "notes": ["BoltzTraP2 interpolated the bands from 576 irreducible k-points. The sums over the Fermi surface are at 300 K, without spin–orbit coupling. The plasma frequency is Drude's, unscreened. All electrons are taken to have one mean free path λ, which isn't calculated. Correlations that make electrons heavier are left out."], "caution": "The crystal's structure or ground state is in some doubt; see the notes after the results.", "values": {"plasma_frequency_eV": 4.1, "rms_fermi_velocity_1e5_m_per_s": 4.66, "resistivity_times_mean_free_path_1e-16_ohm_m2": 14.2, "lowest_plasma_frequency_eV": 4.04, "highest_plasma_frequency_eV": 4.22, "resistivity_times_mean_free_path_along_best_axis_1e-16_ohm_m2": 13.1, "resistivity_times_mean_free_path_along_worst_axis_1e-16_ohm_m2": 14.8}, "structure": {"cell": {"a": 4.625, "c": 3.813}, "sites": [["Hf", "2e", 0, 0.5, 0.5], ["Nb", "1a", 0, 0, 0], ["Sn", "1c", 0.5, 0.5, 0]], "relaxed_in": "r²SCAN", "starting_structure": "a calculated one from the Alexandria database"}, "ground_state": {"method": "r²SCAN", "program": "dft", "energy_above_hull_meV_per_atom": 12, "magnetic_order": "none"}, "notes_on_the_results": {"notes": ["The plasma frequency is 4.04 eV in the ab plane and 4.22 along c, with a root mean square of 4.10. On their own k-mesh, these sums have 0.60 states per eV and atom at the Fermi level.", "The resistivity times λ is 14.8 × 10⁻¹⁶ Ω m² in the ab plane and 13.1 along c, with a harmonic mean of 14.2.", "The remaining notes are on the crystal's structure and ground state.", "Another structure of this formula, one from OQMD in space group P4/mmm too but with its atoms arranged differently, lies 5 meV per atom below the crystal."]}, "run_times": {"this_property": ["r²SCAN single point with band energies, 5 runs (4 atoms, 504 k-points): from 8 s (bands at 100 k-points) to 31 s (bands at 320 k-points) on 4 vCPUs, summing to 88 s.", "BoltzTraP2, band interpolation and Boltzmann transport, 3 runs (4 atoms, 5 bands): from 4 s (100 irreducible k-points) to 8 s (576 irreducible k-points) on 4 vCPUs (AMD EPYC), summing to 17 s.", "Together these used 7.0 vCPU-minutes."]}}